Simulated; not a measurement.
{"material": "ZrRh₃ on GaP(110)", "family": "metallic compounds on III–V and II–VI semiconductors", "design": {"semiconductor": "GaP", "face": "(110)", "contact": "ZrRh3"}, "name": "ZrRh₃ on GaP(110)", "semiconductor": "GaP", "semiconductor_face": "(110)", "contact": "ZrRh3", "contact_structure": "relaxed from COD 1539035", "contact_space_group": "Pm-3m", "spin": "none, so any magnetic order is left out", "terminating_element": null, "segregated_element": null, "method": "Periodic cells of alternating semiconductor and contact, each with two interfaces and its own orientation of the contact, which takes the strain. The learned potential PET-MAD chose each cell's endings and arrangement. Our DFT code then relaxed all but the semiconductor's middle in r²SCAN (PAW, 480 eV). A barrier joins r²SCAN's Fermi level to the bulk's HSE06 band edges through the electrostatic potential in that middle, with spin–orbit coupling in the valence edge. It and the interface energy are means of the cell's two interfaces. The interface energy is against the bulk semiconductor and the strained contact, whose strain energy is the learned potential's, at the chemical potentials given, which are in the middle of any range that is left free, and against the pure element for any added atoms. That with no reservoir has each cell at the potentials that favour it least, of those that the two crystals allow. A relaxation has settled once its forces are under 0.12 eV/Å and the next step promises under 0.03 eV, or once they are under 0.35 eV/Å and two steps have gained under 0.03 eV.", "check_against_measurements": {"summary": "This method failed its comparison with measurements on such contacts. Against 47 published barriers of cleanly laid contacts on III–V crystals, nearly all pure metals and two on an antimony-covered face, it was 0.30 eV off (root mean square), and 0.19 eV too low on average. The difference between two contacts on one crystal was 0.22 eV off, which is worse than the 0.17 eV of predicting none, though the difference between two semiconductors under one metal did beat that. These compounds, the ordered alloys and interface energies are unchecked. So these values are this method's, and aren't known to be a real contact's.", "properties": {}}, "notes": ["every interface is clean and at 0 K; the search lets the outer 3 to 4 Å of each crystal mix, which for a reactive metal can take up most or all of the contact, as that may be only 11 Å thick", "the search is short and can miss the lowest arrangement, and the barriers have no image lowering or band bending", "the k-mesh is shifted to leave out the zone's centre, so states at a band's very edge aren't sampled; a negative barrier means that the Fermi level lies in the band, and its size is rough", "VASP supplied the band edges' small steps from the k-mesh to the true extrema, and the spin–orbit shift"], "caution": "Some of these results are doubtful; see the notes after them.", "electron_barrier_eV": 0.96, "hole_barrier_eV": 1.28, "hse06_band_gap_eV": 2.23, "interface_energy_J_per_m2": -0.25, "interface_energy_with_no_reservoir_J_per_m2": 0.34, "values_are": "means over the cells", "cells_without_a_result": 0, "barrier_standard_error_eV": 0.14, "barrier_standard_error_is": "from the 0.14 eV by which such a contact's cells usually scatter", "chemical_potentials_against_the_elements_eV": {"Ga": -0.53, "P": -0.53, "Zr": -1.49, "Rh": -0.5}, "cells": [{"contact_face": "(110)", "contact_strains_percent": [-1.9, -1.9], "area_angstrom2": 42.0, "formula": "Ga22P26Rh28Zr10", "electron_barrier_eV": 0.96, "hole_barrier_eV": 1.28, "interface_energy_J_per_m2": -0.25, "k_mesh": [4, 4, 1], "largest_force_eV_per_angstrom": 0.093, "relaxation_settled": true, "thickest_mixed_layer_angstrom": 0.6, "contact_atoms": 38, "contact_atoms_over_3.6_angstrom_from_the_semiconductors": 20, "structure_from_the_learned_potential": {"lattice_angstrom": [[3.854, 5.45, 0.0], [-3.854, 5.45, 0.0], [-0.009, -0.487, 36.009]], "species": ["Rh", "Rh", "Rh", "Rh", "Zr", "Zr", "Rh", "Rh", "P", "P", "Rh", "Rh", "P", "P", "Ga", "Ga", "Ga", "Ga", "P", "P", "Ga", "P", "Ga", "P", "Ga", "P", "Ga", "P", "Ga", "P", "Ga", "P", "Ga", "P", "Ga", "P", "Ga", "P", "Ga", "P", "Ga", "P", "Ga", "P", "Ga", "P", "Ga", "P", "P", "P", "Ga", "Ga", "Ga", "Ga", "P", "P", "P", "P", "Rh", "Rh", "Zr", "Zr", "Rh", "Rh", "Rh", "Rh", "Rh", "Rh", "Zr", "Zr", "Rh", "Rh", "Rh", "Rh", "Zr", "Zr", "Rh", "Rh", "Rh", "Rh", "Rh", "Rh", "Zr", "Zr", "Rh", "Rh"], "cartesian_positions_angstrom": [[0.003, 7.344, -14.022], [0.003, 1.894, -14.021], [0.002, 10.088, -14.016], [0.002, 4.638, -14.016], [1.929, 6.028, -12.694], [-1.924, 6.028, -12.694], [1.928, 3.274, -12.548], [-1.926, 3.274, -12.548], [0.002, 9.55, -11.651], [0.002, 4.1, -11.651], [-0.001, 1.878, -11.129], [-0.001, 7.329, -11.129], [1.934, 6.865, -9.724], [-1.92, 6.865, -9.724], [0.019, 5.299, -9.612], [0.019, 10.75, -9.612], [1.934, 8.151, -7.738], [-1.92, 8.151, -7.738], [0.007, 4.061, -7.664], [0.007, 9.511, -7.664], [0.004, 0.015, -5.757], [-1.923, 6.814, -5.791], [0.004, 5.465, -5.757], [1.931, 6.814, -5.791], [1.927, 2.725, -3.854], [0.0, 9.538, -3.854], [-1.927, 2.725, -3.854], [0.0, 4.088, -3.854], [0.0, 0.0, -1.927], [-1.927, 6.812, -1.927], [0.0, 5.45, -1.927], [1.927, 6.812, -1.927], [-1.927, 8.175, 0.0], [0.0, 9.538, 0.0], [-1.927, 2.725, 0.0], [0.0, 4.088, 0.0], [0.0, 0.0, 1.927], [-1.927, 6.812, 1.927], [0.0, 5.45, 1.927], [1.927, 6.812, 1.927], [1.927, 2.725, 3.854], [0.0, 9.538, 3.854], [-1.927, 2.725, 3.854], [0.0, 4.088, 3.854], [-0.004, 0.002, 5.758], [-1.931, 6.811, 5.798], [-0.004, 5.452, 5.758], [1.923, 6.811, 5.798], [-0.007, 9.532, 7.683], [-0.007, 4.082, 7.683], [1.921, 8.175, 7.72], [-1.933, 8.175, 7.72], [-0.008, 10.946, 9.541], [-0.009, 5.496, 9.541], [1.918, 6.9, 9.751], [-1.936, 6.9, 9.751], [-0.01, 9.242, 11.256], [-0.01, 3.792, 11.256], [-1.937, 8.194, 11.764], [1.916, 8.194, 11.764], [-1.931, 5.581, 12.206], [1.922, 5.581, 12.206], [-0.007, 1.452, 13.48], [-0.007, 6.902, 13.48], [-0.006, 9.631, 13.515], [-0.006, 4.181, 13.515], [-1.933, 5.491, 14.912], [1.921, 5.491, 14.912], [-1.934, 8.209, 14.951], [1.92, 8.209, 14.951], [-0.006, 4.12, 16.337], [-0.006, 9.57, 16.337], [-0.006, 1.397, 16.331], [-0.006, 6.847, 16.331], [1.92, 5.488, 17.751], [-1.934, 5.488, 17.751], [1.921, 8.215, 17.745], [-1.933, 8.215, 17.745], [-0.006, 1.399, 19.159], [-0.006, 6.849, 19.159], [-0.006, 9.575, 19.165], [-0.006, 4.125, 19.165], [-1.934, 8.216, 20.547], [1.919, 8.216, 20.547], [1.92, 5.488, 20.584], [-1.933, 5.488, 20.584]]}, "structure_relaxed_in_r2scan": {"lattice_angstrom": [[3.854, 5.45, 0.0], [-3.854, 5.45, 0.0], [-0.006, -0.426, 36.02]], "species": ["Rh", "Rh", "Rh", "Rh", "Zr", "Zr", "Rh", "Rh", "P", "P", "Rh", "Rh", "P", "P", "Ga", "Ga", "Ga", "Ga", "P", "P", "Ga", "P", "Ga", "P", "Ga", "P", "Ga", "P", "Ga", "P", "Ga", "P", "Ga", "P", "Ga", "P", "Ga", "P", "Ga", "P", "Ga", "P", "Ga", "P", "Ga", "P", "Ga", "P", "P", "P", "Ga", "Ga", "Ga", "Ga", "P", "P", "P", "P", "Rh", "Rh", "Zr", "Zr", "Rh", "Rh", "Rh", "Rh", "Rh", "Rh", "Zr", "Zr", "Rh", "Rh", "Rh", "Rh", "Zr", "Zr", "Rh", "Rh", "Rh", "Rh", "Rh", "Rh", "Zr", "Zr", "Rh", "Rh"], "cartesian_positions_angstrom": [[-0.002, 7.306, -14.01], [-0.002, 1.856, -14.01], [-0.002, 10.038, -13.994], [-0.002, 4.588, -13.994], [1.925, 6.004, -12.699], [-1.929, 6.004, -12.699], [1.925, 3.217, -12.542], [-1.929, 3.217, -12.542], [-0.002, 9.566, -11.676], [-0.002, 4.116, -11.676], [-0.0, 1.908, -11.086], [-0.0, 7.358, -11.086], [1.926, 6.896, -9.728], [-1.928, 6.896, -9.728], [0.001, 5.311, -9.624], [0.001, 10.761, -9.624], [1.928, 8.156, -7.739], [-1.926, 8.156, -7.739], [0.001, 4.075, -7.667], [0.001, 9.524, -7.667], [0.002, 0.014, -5.767], [-1.925, 6.824, -5.785], [0.002, 5.464, -5.767], [1.929, 6.824, -5.785], [1.927, 2.725, -3.854], [0.0, 9.538, -3.854], [-1.927, 2.725, -3.854], [0.0, 4.088, -3.854], [0.0, 0.0, -1.927], [-1.927, 6.812, -1.927], [0.0, 5.45, -1.927], [1.927, 6.812, -1.927], [-1.927, 8.175, 0.0], [0.0, 9.538, 0.0], [-1.927, 2.725, 0.0], [0.0, 4.088, 0.0], [0.0, 0.0, 1.927], [-1.927, 6.812, 1.927], [0.0, 5.45, 1.927], [1.927, 6.812, 1.927], [1.927, 2.725, 3.854], [0.0, 9.538, 3.854], [-1.927, 2.725, 3.854], [0.0, 4.088, 3.854], [-0.004, 0.006, 5.763], [-1.931, 6.82, 5.791], [-0.004, 5.455, 5.763], [1.923, 6.82, 5.791], [-0.006, 9.55, 7.678], [-0.006, 4.101, 7.678], [1.921, 8.186, 7.727], [-1.932, 8.186, 7.727], [-0.007, 10.968, 9.548], [-0.007, 5.518, 9.548], [1.92, 6.907, 9.733], [-1.934, 6.907, 9.733], [-0.008, 9.26, 11.267], [-0.008, 3.81, 11.267], [-1.935, 8.185, 11.757], [1.919, 8.185, 11.757], [-1.935, 5.574, 12.208], [1.919, 5.574, 12.208], [-0.008, 1.45, 13.462], [-0.008, 6.9, 13.462], [-0.008, 9.606, 13.512], [-0.008, 4.156, 13.512], [-1.934, 5.483, 14.893], [1.919, 5.483, 14.893], [-1.935, 8.193, 14.986], [1.919, 8.193, 14.986], [-0.008, 4.121, 16.376], [-0.008, 9.571, 16.376], [-0.008, 1.377, 16.361], [-0.008, 6.827, 16.361], [1.919, 5.478, 17.763], [-1.935, 5.478, 17.763], [1.919, 8.196, 17.751], [-1.934, 8.196, 17.751], [-0.008, 1.391, 19.166], [-0.008, 6.841, 19.166], [-0.008, 9.582, 19.164], [-0.008, 4.132, 19.164], [-1.934, 8.216, 20.548], [1.919, 8.216, 20.548], [1.919, 5.485, 20.623], [-1.934, 5.485, 20.623]]}}], "notes_on_the_results": {"notes": ["in cell 1 the two interfaces together are rich in the semiconductor's anions, as the search could choose among a face's endings and add atoms; a real contact with fewer to draw on could have another barrier", "a negative interface energy may mean that the two crystals gain by reacting, or may come from where a free chemical potential was put in its range. The barrier is that of the arrangements found, and another search could give a different one", "the search could add or remove atoms at the chemical potentials given, as if from a reservoir, and the interface energy includes what that gained; had the two crystals been their only source, with pure elements left over, the same cells would give 0.34 J/m², or less if those elements reacted in turn"]}, "run_times": ["structure search with the learned potential PET-MAD, 3 runs (86 to 142 atoms): 542 to 1,020 s each on 16 vCPUs (AMD EPYC).", "r²SCAN relaxation in our DFT code (86 atoms): 125 s on 16 vCPUs (Intel Xeon).", "r²SCAN single point in our DFT code (86 atoms): 150 s on 16 vCPUs (AMD EPYC)."]}